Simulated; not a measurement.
{"formula": "FeCo3", "space_group": "P4/mmm", "property": "vacancy", "of": {"defect": "Fe vacancy", "charge": 0}, "method": {"name": "r²SCAN supercell, relaxed in a fixed cell", "program": "dft", "known_error": "In 25 pure metals the vacancy's energy was 0.3 eV from the measured one on average and up to 1.1 eV off; no alloy or metallic compound was checked, and of magnetic compounds only two oxides, whose O vacancies were 0.3 and 0.9 eV too high."}, "notes": ["It is in a ferromagnetic supercell of 96 atoms that repeats every 10.2 Å.", "In the compound the chemical potential of Fe is at most its element's, and wherever it is lower, the vacancy costs less by as much.", "The remaining notes are on the crystal's structure and ground state.", "r²SCAN puts the magnetic metals Cr, Fe and Co too low in energy beside many of their compounds, so one that has been made can seem unstable, most of all where that element is among its competing phases.", "r²SCAN can give a metal moments that are too large, or that the real one lacks, and can choose the wrong order."], "caution": "Some of these results are doubtful; see the notes after them.", "structure": {"cell": {"a": 2.817, "c": 11.271}, "sites": [["Fe", "2g", 0, 0, 0.1269], ["Co", "1c", 0.5, 0.5, 0], ["Co", "1d", 0.5, 0.5, 0.5], ["Co", "2g", 0, 0, 0.3781], ["Co", "2h", 0.5, 0.5, 0.2515]], "relaxed_in": "r²SCAN", "starting_structure": "a calculated one from the Alexandria database"}, "values": {"formation_energy_with_its_atom_put_in_its_element_eV": 2.53, "the_same_with_no_atom_moved_eV": 2.61, "element_as": "ferromagnetic bcc Fe (space group Im-3m)", "change_of_net_moment_muB": -3.6}, "ground_state": {"method": "r²SCAN", "program": "dft", "energy_above_hull_meV_per_atom": 1, "magnetic_order": "ferromagnetic"}, "notes_on_the_results": {"notes": ["Relaxing moves the nearest atoms: 9 Co by 0.02 Å inwards on average; 5 Fe by 0.03 Å inwards.", "A learned potential (PET-OMat) finds the crystal itself ready to distort, which may be its own error, so DFT started from the undistorted crystal. Other minima weren't looked for, and one may be lower."]}, "run_times": {"this_property": ["The learned potential PET-OMat, relaxations of a supercell with a vacancy (95 atoms, 1 defect position): 78 s on 16 vCPUs (AMD EPYC).", "r²SCAN relaxation in a fixed cell, 2 runs (18 k-points, spin-polarised, 4 steps): 6.0 min (95 atoms) and 7.3 min (96 atoms) on 16 vCPUs (Intel Xeon).", "r²SCAN single point, 2 runs (spin-polarised): 43 s (8 atoms, 1,728 k-points) and 6.8 min (95 atoms, 18 k-points) on 16 vCPUs (Intel Xeon).", "r²SCAN single point (8 atoms, 216 k-points, spin-polarised): 20 s on 4 vCPUs (Intel Xeon).", "r²SCAN single point (95 atoms, 144 k-points, spin-polarised): 19 min on 32 vCPUs (Intel Xeon).", "Together these used 16 vCPU-hours.", "Its runs, timed or not, include those on the perfect crystal, but not any shared ones behind its element's energy."]}}